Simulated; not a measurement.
{"formula": "Ba3SiO", "space_group": "Imma", "property": "dielectric response", "method": {"name": "r²SCAN perturbation theory for the field, and r²SCAN+rVV10 finite displacements for the vibrations, at 0 K", "program": "dft", "known_error": "In our tests against measurements, in r²SCAN, electronic permittivities were typically 5% off (81 crystals)."}, "caution": "Some of these results are doubtful; see the notes after them.", "values": {"static_permittivity": null, "electronic_permittivity": null, "ionic_permittivity": null, "refractive_index": null, "principal_refractive_indices": null, "birefringence": null, "reflectance_below_the_gap": null, "electronic_polarisability_Å3_per_formula_unit": null, "static_permittivity_tensor": null, "electronic_permittivity_tensor": null, "born_charges_e": null, "infrared_active_frequencies_cm-1": null, "permittivity_that_each_adds": null, "other_optical_frequencies_cm-1": null, "highest_polar_longitudinal_frequency_cm-1": null}, "structure": {"cell": {"a": 7.521, "b": 10.699, "c": 7.541}, "sites": [["Ba", "4e", 0, 0.25, 0.0781], ["Ba", "8g", 0.25, 0.5404, 0.25], ["Si", "4e", 0, 0.25, 0.5104], ["O", "4a", 0, 0, 0]], "relaxed_in": "r²SCAN+rVV10", "starting_structure": "a guess, made by putting other elements into another crystal's structure, and relaxing or resizing it with learned potentials"}, "ground_state": {"method": "r²SCAN+rVV10", "program": "dft", "energy_above_hull_meV_per_atom": 0, "magnetic_order": "none"}, "notes_on_the_results": {"notes": ["The numbers that follow are only as calculated, and are too unsure to count as results. In r²SCAN+rVV10 the least direct gap is only 0.17 eV, under our limit of 0.3 eV, below which the response to a field may not be converged.", "Electronic permittivity ε∞, with the ions held: 16.32 along a, 14.52 along b and 16.88 along c, with a mean of 15.91. Well below the gap and above the vibrations, the mean gives a refractive index of 3.988, and the birefringence is 0.299. The least direct gap is only 0.17 eV in r²SCAN, whose gaps are usually too narrow, so the electronic permittivity and the figures that follow from it may be too large. In our tests r²SCAN's ε∞ was 7% above measurement in GaAs, but 29% in Cu₂O, whose band edge has d states.", "Born charges in e, as means over directions: Ba1 +2.51, Ba2 +2.61 (principal values +2.37, +2.48 and +2.98), Si −4.76 (principal values −5.07, −4.98 and −4.24), O −2.97.", "Static permittivity, with the ions free and the cell held: 67.4 along a, 33.7 along b and 35.6 along c, with a mean of 45.6. Of the 29.7 that the ions add to the mean permittivity, 7.14 comes from the vibration at 104 cm⁻¹ (kinetic energy 50% Ba and 49% Si), 5.38 from that at 30 cm⁻¹ (96% Ba) and 4.42 from that at 136 cm⁻¹ (88% Si and 11% Ba). The polar vibrations' mean frequency, weighted by what each adds and taken over inverse squares, is 62 cm⁻¹.", "Optical vibrations at Γ, without the longitudinal shift, run from 12 to 318 cm⁻¹, and number 27. The lowest optical vibration's kinetic energy is 100% Ba, and the highest one's 99% O. With the field that a long polar wave brings, the highest frequency in any direction is 323 cm⁻¹.", "The lowest frequency is too near zero to tell whether the crystal would distort, since for such a vibration a real one under 20 cm⁻¹ can't be told from an imaginary one.", "The remaining notes are on the crystal's structure and ground state.", "In r²SCAN+rVV10, a gap as narrow as this crystal's is often half the real one, or less."]}, "run_times": {"this_property": ["r²SCAN+rVV10 finite-difference Γ-point phonons with their ground state (10 atoms, 5×5×5 k-mesh): 85 s on 16 vCPUs (AMD EPYC).", "r²SCAN DFPT permittivity and Born charges with their ground state (10 atoms, 5×5×5 k-mesh, 9×9×9 k-mesh for the density and further k-points of its own for the field's response): 71 s on 16 vCPUs (AMD EPYC).", "Together these used 42 vCPU-minutes."]}}